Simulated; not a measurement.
{"formula": "NbSeS", "space_group": "P-6m2", "property": "band gap", "method": {"name": "HSE06, without phonons or spin–orbit coupling", "program": "dft", "known_error": "In our tests HSE06 left no gap in two magnets that are measured to have one of about 1 eV or more."}, "notes": ["The calculation keeps the crystal's symmetry, so it could miss a gap that needs orbitals or charges to order, or atoms to pair.", "Spin–orbit coupling, which is left out, can open a gap in a partly filled 4d or 5d shell.", "An atomic sphere holds only a third to three quarters of a 4d or 5d ion's spin.", "The remaining notes are on the crystal's structure and ground state.", "r²SCAN+rVV10 can give a metal moments that are too large, or that the real one lacks, and can choose the wrong order."], "caution": "Some of these results are doubtful; see the notes after them.", "values": {"band_gap_eV": 0.0, "sizes_of_the_largest_moments_within_atomic_spheres_μB": {"Nb": 0.58}}, "structure": {"cell": {"a": 3.408, "c": 12.448}, "sites": [["Nb", "1a", 0, 0, 0], ["Nb", "1b", 0, 0, 0.5], ["Se", "2h", "1/3", "2/3", 0.1356], ["S", "2i", "2/3", "1/3", 0.3766]], "relaxed_in": "r²SCAN+rVV10", "starting_structure": "a calculated one from the Open Quantum Materials Database"}, "ground_state": {"method": "r²SCAN+rVV10", "program": "dft", "energy_above_hull_meV_per_atom": 19, "band_gap_eV": 0.0, "magnetic_order": "ferromagnetic", "kind_of_order_is_decided_in_this_method": false}, "notes_on_the_results": {"notes": ["Neither spin has a gap at the Fermi level in HSE06.", "The moments change markedly in HSE06: one on Nb is 0.59 μB and has turned over, against 0.52 μB in r²SCAN+rVV10.", "HSE06's run for the gap ends with other moments than the ground state's: the net moment per formula unit goes from 0.80 to 0.08 μB and some moments are opposed to the others.", "The remaining notes are on the crystal's structure and ground state.", "Another structure of this formula, one from the Materials Project in space group P-3m1, lies 7 meV per atom below the crystal.", "The magnetic order is undecided, since the lowest states are too close to rank with confidence."]}, "run_times": {"this_property": ["HSE06 single point with band energies (6 atoms, 192 k-points, bands at 4 k-points, spin-polarised): 4.8 min on 16 vCPUs (Intel Xeon).", "PBEsol+U single point, 4 runs (6 atoms, 50 k-points, spin-polarised): 8 to 16 s each on 4 vCPUs (Intel Xeon), summing to 50 s.", "PBEsol+U search for the lowest filling of the orbitals (6 atoms, 50 k-points, spin-polarised, light settings): 35 s on 4 vCPUs (Intel Xeon).", "HSE06 single point with band energies (6 atoms, 192 k-points, bands at 4 k-points, spin-polarised): 52 s on 16 vCPUs (Intel Xeon).", "Together these used 96 vCPU-minutes."]}}